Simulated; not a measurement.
{"formula": "ZrMnGa", "space_group": "Amm2", "property": "orbital make-up of the electronic states", "method": {"name": "r²SCAN, with Löwdin's projections of the states", "program": "our DFT code", "known_error": "In our tests on 61 crystals, our DFT code and VASP agreed within 0.05 eV on a centre and 1 point on a share nine times in ten, but another choice of orbitals often changes a share by 10 to 60% of itself, and typically moves a centre by 0.1 eV, or by 0.3 for an early metal's d and 0.7 for a metal's p."}, "notes": ["Our DFT code projects the states on free atoms' orbitals, made orthogonal by Löwdin's method, and our own script averages over energy, so counts and shares are approximate.", "A shell's centre is the mean energy of the middle 80% of its filled states, over all its element's atoms, and its marks are the means around their 10% and 90% points. Its count includes its share of the bonds, so a formally empty shell has one too.", "Energies are from the Fermi level, and states are counted down to −12 eV, or −17 for Zr 4d, Ga 4s and Ga 4p. A shell may have gaps between its marks, so its centre is a mean and needn't be a level. Weight in a distant band can pull a mark far out, and the centre too.", "Densities of states are of both spins, and are converged to about 5%, except beside narrow peaks and in dips. Those at the Fermi level are averaged over about 0.1 eV, so beside a steep edge they take in its tail.", "The rest of the states lies in shells that aren't named, such as most elements' outer s, or in no orbital, as between the atoms. Most metals' empty p shells aren't projected on, so their neighbours' counts and shares take in part of that weight.", "The remaining notes are on the crystal's structure and ground state.", "A non-collinear magnetic order, of which none was calculated, may be lower.", "r²SCAN can give a metal moments that are too large, or that the real one lacks, and can choose the wrong order.", "r²SCAN's large moments on Mn made several metals' volumes over 5% too large in our tests."], "caution": "The crystal's structure or ground state is in some doubt; see the notes after the results.", "values": {"filled_shells": {"Zr 4d": {"electrons_per_atom": 3.1, "centre_eV": -1.74, "lower_mark_eV": -4.7, "upper_mark_eV": -0.3}, "Mn 3d": {"electrons_per_atom": 5.6, "centre_eV": -2.64, "lower_mark_eV": -3.9, "upper_mark_eV": -0.8}, "Ga 4s": {"electrons_per_atom": 1.1, "centre_eV": -7.06, "lower_mark_eV": -9.8, "upper_mark_eV": -2.6}, "Ga 4p": {"electrons_per_atom": 2.5, "centre_eV": -3.26, "lower_mark_eV": -7.3, "upper_mark_eV": -0.8}}, "states_at_the_fermi_level_per_eV_per_atom": 0.65, "mean_states_per_eV_per_atom_in_ranges_from_the_fermi_level": {"−1.5 to 0 eV": 0.8, "−0.3 to 0 eV": 0.62, "0 to 0.3 eV": 0.64, "0 to 1.5 eV": 0.71}, "shares_at_the_fermi_level_percent": {"Zr 4d": 49, "Mn 3d": 30, "Ga 4p": 10, "Ga 4s": 1, "the rest": 10}, "states_at_the_fermi_level_per_eV_per_atom_of_its_element": {"Zr 4d": 0.95, "Mn 3d": 0.59, "Ga 4s": 0.028, "Ga 4p": 0.2}}, "structure": {"cell": {"a": 8.489, "b": 5.3, "c": 9.039}, "sites": [["Zr", "4c", 0.1816, 0, 0], ["Zr", "4c", 0.3022, 0, 0.3325], ["Mn", "2a", 0, 0, 0.4977], ["Mn", "2b", 0.5, 0, 0.8327], ["Mn", "4d", 0, 0.2454, 0.2543], ["Ga", "4c", 0.2465, 0, 0.6686], ["Ga", "4e", 0.5, 0.2418, 0.0756]], "relaxed_in": "r²SCAN", "starting_structure": "a calculated one from the Materials Project"}, "ground_state": {"method": "r²SCAN", "program": "our DFT code", "energy_above_hull_meV_per_atom": 47, "magnetic_order": "antiferromagnetic"}, "notes_on_the_results": {"notes": ["Within 1.5 eV of the Fermi level the density of states, per eV and atom and averaged over about 0.1 eV, is highest (1.04) at −0.90 eV. Within 1.5 eV of the Fermi level it is lowest (0.53) at +0.50 eV.", "The remaining notes are on the crystal's structure and ground state.", "In its magnetic order, a distortion shifts atoms by up to 0.04 Å, which is averaged out in the structure that is given."]}, "run_times": {"this_property": ["Our DFT code, r²SCAN single point with density of states (24 atoms, 140 k-points, 832-point k-mesh for the density of states, spin-polarised): 9.2 min on 16 vCPUs (Intel Xeon)."]}}